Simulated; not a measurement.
{"formula": "MnTa2O6", "space_group": "P4_2/mnm", "property": "dielectric response", "method": {"name": "r²SCAN+U (U = 1.7 eV on Mn) finite displacements for the vibrations and the Born charges, by forces and Berry phases, and HSE06 perturbation theory for the electronic permittivity, at 0 K, in its magnetic order and averaged over that order's domains", "program": "dft", "known_error": "In our tests of this method on magnetic insulators in which HSE06 gave a value, most of them with a U, the electronic permittivity was typically 5% from the measured one (12 crystals, whose mean errors reached 10%), and the static one typically 7% (15, many measured at room temperature, whose mean errors reached 21%)."}, "notes": ["Perturbation theory here doesn't take r²SCAN with spin, so the electronic permittivity is HSE06's, on the same structure.", "The indices and the reflectance, at normal incidence, hold well below the gap and above the vibrations, and the polarisability is by Clausius and Mossotti's relation. A single permittivity is a mean over directions, and the single index and the reflectance follow from the mean electronic permittivity. The principal indices are listed lowest first, and the birefringence is their spread.", "Tensors have x along a and y in the plane of a and b, and a Born tensor is that of the atom at its site's listed position, with a row for each direction of the field. An element's sites are numbered in the structure's order.", "The listed frequencies are harmonic, at Γ and transverse, with each degenerate set given once. Stability away from Γ wasn't calculated.", "The values leave out spin–orbit coupling.", "The remaining notes are on the crystal's structure and ground state.", "In our tests on oxides of divalent Mn or Ni, the gap in r²SCAN with a U was mostly too narrow, by up to 1.8 eV.", "r²SCAN+U can choose the wrong magnetic order, or give one to a crystal that really has none."], "values": {"static_permittivity": 35.0, "electronic_permittivity": 4.8, "ionic_permittivity": 30.2, "refractive_index": 2.19, "principal_refractive_indices": [2.177, 2.177, 2.221], "birefringence": 0.044, "reflectance_below_the_gap": 0.139, "electronic_polarisability_Å3_per_formula_unit": 14.2, "static_permittivity_tensor": [[36.8, 0, 0], [0, 36.8, 0], [0, 0, 31.3]], "electronic_permittivity_tensor": [[4.74, 0, 0], [0, 4.74, 0], [0, 0, 4.93]], "born_charges_e": [{"site": "Mn", "mean": 2.6, "tensor": [[2.54, 0.25, 0], [0.25, 2.54, 0], [0, 0, 2.73]]}, {"site": "Ta", "mean": 7.33, "tensor": [[7.15, 0.82, 0], [0.82, 7.15, 0], [0, 0, 7.69]]}, {"site": "O1", "mean": -2.67, "tensor": [[-2.0, -0.77, 0], [-0.77, -2.0, 0], [0, 0, -4.02]]}, {"site": "O2", "mean": -2.98, "tensor": [[-3.21, -1.85, 0.91], [-1.85, -3.21, 0.91], [0.76, 0.76, -2.52]]}], "infrared_active_frequencies_cm-1": [110, 187, 206, 241, 245, 276, 291, 414, 500, 533, 556, 861], "permittivity_that_each_adds": [0.47, 3.02, 14.4, 0.73, 0.58, 7.81, 0.01, 0.09, 2.28, 0.24, 0.53, 0.02], "other_optical_frequencies_cm-1": [37, 113, 128, 172, 185, 205, 212, 230, 237, 252, 296, 390, 400, 413, 433, 444, 446, 506, 563, 601, 619, 679, 681, 699, 882], "highest_polar_longitudinal_frequency_cm-1": 876}, "measured": ["Measured on MnTa2O6 (manganotantalite, Pbcn): size of the birefringence 0.15 (single crystal, at 589 nm).", "Measured on MnTa2O6 (Pbcn): static permittivity 20.3 (ceramic, at microwave frequencies).", "Measured on MnTa2O6 (Pbcn): static permittivity 20.3 (ceramic, at microwave frequency).", "Measured on MnTa2O6 (Pbcn): static permittivity 20.3 (ceramic, microwave frequency)."], "structure": {"cell": {"a": 4.78, "c": 9.316}, "sites": [["Mn", "2a", 0, 0, 0], ["Ta", "4e", 0, 0, 0.3324], ["O", "4f", 0.315, 0.315, 0], ["O", "8j", 0.2929, 0.2929, 0.3182]], "relaxed_in": "r²SCAN+U (U = 1.7 eV on Mn)", "starting_structure": "a guess, made by putting other elements into another crystal's structure, and relaxing or resizing it with learned potentials"}, "ground_state": {"method": "r²SCAN+U", "program": "dft", "energy_above_hull_meV_per_atom": 10, "magnetic_order": "antiferromagnetic"}, "notes_on_the_results": {"notes": ["Of the 30.2 that the ions add to the mean permittivity, 14.4 comes from the vibration at 206 cm⁻¹ (kinetic energy 70% O and 25% Ta), 7.81 from that at 276 cm⁻¹ (77% O and 22% Ta) and 3.02 from that at 187 cm⁻¹ (68% Mn, 17% O and 15% Ta). The lowest vibration that adds 0.1 or more is at 110 cm⁻¹ (69% Mn and 28% Ta), and adds 0.47. The polar vibrations' mean frequency, weighted by what each adds and taken over inverse squares, is 224 cm⁻¹.", "The lowest optical vibration's kinetic energy is 99% Ta, and the highest one's 98% O.", "The structure's symmetry forbids piezoelectricity.", "For comparison, the crystal was relaxed again and calculated wholly in PBEsol, with a U of 3.9 eV on Mn. Its volume there is 0.1% smaller. Its gap on the k-mesh is then 2.42 eV. That gives a mean electronic permittivity of 5.70 and a static one of 35.9, with the lowest vibration at 41 cm⁻¹. That relaxation, and any run in PBEsol with phonons or Berry phases, count in this record's times, but not in its values.", "The remaining notes are on the crystal's structure and ground state.", "The crystal's relaxation began in space group P2_1/c with 18 atoms in the primitive cell, and ended within 0.03 Å of the higher symmetry of space group P4_2/mnm.", "The crystal lies 10 meV per atom above another structure of this formula, a measured one (COD 8103683) in space group Pbcn."]}, "run_times": {"this_property": ["r²SCAN+U finite-difference Γ-point phonons with their ground state (36 atoms, 32 k-points, spin-polarised): 14 min on 16 vCPUs (Intel Xeon).", "r²SCAN+U single point with Berry-phase polarisation, 31 runs (36 atoms, 72 k-points, spin-polarised): 41 s to 2.4 min each on 16 vCPUs, summing to 45 min.", "HSE06 single point (36 atoms, 12 k-points, spin-polarised): 98 s on 16 vCPUs (Intel Xeon).", "HSE06 DFPT permittivity and Born charges with their ground state (36 atoms, 12 k-points, further k-points of its own for the field's response, spin-polarised): 13 min on 32 vCPUs (Intel Xeon).", "PBEsol+U single point (36 atoms, 24 k-points, spin-polarised): 26 s on 4 vCPUs (Intel Xeon).", "PBEsol+U single point (36 atoms, 90 k-points, spin-polarised): 49 s on 16 vCPUs (Intel Xeon).", "PBEsol+U relaxation (36 atoms, 24 k-points, spin-polarised, 5 steps): 19 s on 16 vCPUs (Intel Xeon).", "PBEsol+U single point with band energies, 2 runs (36 atoms, 90 k-points, spin-polarised): 41 s (bands at 4 k-points) and 2.2 min (bands at 59 k-points) on 16 vCPUs (Intel Xeon).", "PBEsol+U DFPT Γ-point phonons, permittivity and Born charges with their ground state (36 atoms, 32 k-points, further k-points of its own for the field's response, spin-polarised): 7.9 min on 16 vCPUs (Intel Xeon).", "Together these used 26 vCPU-hours."]}}